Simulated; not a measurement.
{"formula": "ScZrZn4", "space_group": "Immm", "property": "Bader charges", "method": {"name": "r²SCAN, with Bader's analysis of the density", "program": "our DFT code", "known_error": "In our tests on over 100 crystals, our DFT code's and VASP's mean charges of an element differed by 0.01 e in the median, and by about 0.3 e at most, in perchlorates, where our DFT code's match a calculation with all the electrons."}, "notes": ["A Bader charge is not an oxidation state: in a salt it's usually smaller, and in an alloy it also counts how the atoms share the space.", "Our own script averages the atoms' charges, and gives any maximum of the density on a bond between two like atoms of a non-metal or metalloid to those atoms.", "Electrons between the atoms, as in an electride, count as an atom's unless the density has a maximum there."], "structure": {"cell": {"a": 4.298, "b": 6.377, "c": 7.462}, "sites": [["Sc", "2a", 0, 0, 0], ["Zr", "2d", 0.5, 0, 0.5], ["Zn", "8l", 0, 0.2413, 0.3329]], "relaxed_in": "r²SCAN", "starting_structure": "a calculated one from the Alexandria database"}, "values": {"mean_charges_e": {"Sc": 1.53, "Zr": 1.32, "Zn": -0.71}, "mean_basin_volumes_Å3": {"Sc": 11.8, "Zr": 16.1, "Zn": 18.6}}, "ground_state": {"method": "r²SCAN", "program": "our DFT code", "energy_above_hull_meV_per_atom": 17, "magnetic_order": "none"}, "run_times": {"this_property": ["Our DFT code, r²SCAN single point with Bader charges (6 atoms, 864 k-points): 23 s on 4 vCPUs (AMD EPYC)."]}}